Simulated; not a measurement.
{"what": "the Al 2p XPS line, atom by atom", "series": ["the Al 2p line in this stack, by the atom's bonds and depth, with typical atoms of the commonest and the most unlike bondings", "the Al 2p line of Al in each bonding at an interface, from that of the amorphous Al₂O₃ there, by the stack"], "stack": "Al₂O₃ on As-terminated In₀.₅Ga₀.₅As(001)", "model": "The clean cell has 247 atoms and is 11.8 × 11.7 Å in the plane. It repeats 20 Å of In₀.₅Ga₀.₅As and 12 Å of amorphous Al₂O₃, with no vacuum. The cell is a periodic stack of 20 Å of In₀.₅Ga₀.₅As(001), at its own r²SCAN lattice in the plane, and 12 Å of amorphous Al₂O₃, of about 3.2 g/cm³. The alloy is ordered, with In and Ga in alternate planes that are normal to the interface. The channel's two faces have 13 As–Al and 4 As–H bonds, and 4 As–As between their own atoms. The film has just enough oxygen to close every shell. The learned potentials NEP89 and PET-MAD melted the film and cooled it over about 110 ps, with restraints that kept the faces' chosen bonds, the layers and a small dipole, and kept it from crystallising. It was chosen from several such quenches for a clean gap and a weak field in the channel, in r²SCAN. r²SCAN made and undid 12 defects in it, to let it settle, and relaxed its atoms and its period. A real interface has many local structures, and this is only one model. Its faces' As was allowed to bond to the film's metal but not to O, which sets a large dipole. Seven As atoms there are threefold. In HSE06 the film's bands, and probably its defects' levels with them, lie 1.7 eV lower against the channel than on a cation-terminated (001) face, and the barrier for electrons is 1.1 eV in place of 2.8. Measured barriers are nearer the latter.", "method": "XPS binding energies by ΔSCF in VASP 6.6.1, with plane waves to 420 eV and PAW potentials, in the screened hybrid HSE06, the meta-GGA r²SCAN and the GGA PBEsol, each self-consistent. A binding energy is the total energy with one core electron taken from one atom, less the ground state's, with the atoms held. The valence electrons relax about the hole. The hole is spherical and has no spin, and the other core electrons are frozen, so there are no multiplets, spin–orbit splittings, satellites or widths. The structures were relaxed beforehand in our DFT code's HSE06. The runs have the one k-point (¼, ¼, ¼). The electron leaves the cell, and the hole's periodic images are removed by this study's own solution of Komsa and Pasquarello's model, with the layers' calculated optical permittivities. That leaves a lone hole at its nearest interface, with the thick layer on each side going on for ever, and with any layer of under 8.5 Å between them as it is. No layer has free carriers. The PAW files are Al_GW, As_GW, Ga_d, H, In_d and O. VASP's warning from BRMIX comes once, as a charged cell's run starts from neutral atoms' densities, and is harmless there. Where mixing didn't settle, a run went on by direct minimisation, and any error from FEXCP is that first try's.", "known_errors": "Against measurements, this study's HSE06 values (r²SCAN's at metals) were off on average by 0.32 eV (28.4%) in 55 shifts of atoms at interfaces or defects (with the right sign in 50 of the 51 of 0.3 eV or more), 0.33 eV (12.1%) in 16 shifts between layers (with the right sign in 16 of the 16 of 0.3 eV or more) and 0.42 eV (42% of a typical shift of 1 eV) in 38 lines counted from another element's or from a metal's Fermi level. Our marks are 25% with nine right signs in ten for each of the first two groups, and 0.5 eV for the third. By those, the first misses. Without GeO₂'s values, whose miss led us to change Ge's PAW file, the first group was 0.29 eV (26.6%) off, and the first misses. 49 more measured values have no calculated one. A measured peak's assignment to a bonding is itself often inferred, and some were measured on another shell, as Ga's and Ge's 3d. As a test of the frozen core, HSE06's shifts between gas molecules were set against all-electron ΔSCF in PySCF: Al 2p was, on average over 2 shifts, 0.15 eV (12%) off. In r²SCAN, a cell of twice the area moved six shifts in three clean stacks by up to 0.04 eV (4% of a shift of 1 eV), and a 4 × 4 mesh of k-points by up to 0.01. A shift between two layers includes this model's interface dipole. Its error can only be judged from the band offsets, which have the functional's own error too. In our DFT code's HSE06 its barrier for holes from In₀.₅Ga₀.₅As into amorphous Al₂O₃, as a mean over its interfaces, is 1.17 eV (44%) over one laboratory's measurement.", "conventions": "A shift is positive where the binding energy is higher, and counts from a layer's mean line in the clean stack: Al 2p from that of the amorphous Al₂O₃. A mean line is that of the layer's regular inner atoms, with their mean initial state and the mean screening of up to three of them. A shift's initial-state part is that of the core's Kohn–Sham level in the ground state, and its final-state part is the rest, which comes from how the hole is screened. Each binding energy is calculated as a difference from the same line in a gas, and put on an absolute scale by the measured Al 2p at 79.33 eV in Al(C₅H₇O₂)₃ (as given in Schaaf, Lawrence Berkeley Laboratory preprint LBL-4176, 1975, on an old scale that is probably about 0.2 eV low). A shift uses no measured value. The valence edge of In₀.₅Ga₀.₅As is its bulk's, at the layer's middle in the clean stack, in each functional's own bands, and a crystal's includes spin–orbit coupling. Its distance from this cell's last filled level is our DFT code's, with r²SCAN's for PBEsol. A measurement from the Fermi level is higher by that level's height over the edge. An IAO charge is an atom's charge in our DFT code's intrinsic atomic orbitals, in HSE06, without the hole. Atoms keep their numbers in the clean stack. A depth counts from the plane that divides two layers, which an interface's own atoms can lie on either side of. Interface 1 is the upper As-terminated (001) face of In₀.₅Ga₀.₅As under Al₂O₃. Interface 2 is the lower As-terminated (001) face of In₀.₅Ga₀.₅As under Al₂O₃.", "mean_lines": [{"line": "Al 2p", "layer": "amorphous Al₂O₃", "inner_atoms": 30, "of_which_a_hole_counts_in_the_mean": 3, "shift_eV": "the zero", "Al 2p binding energy from the valence edge of In₀.₅Ga₀.₅As, eV": {"HSE06": 75.68, "r²SCAN": 75.85, "PBEsol": 75.85}, "standard_deviation_of_their_initial_state_shifts_in_PBEsol_eV": 0.36, "slope_of_the_layer's_initial_state_shifts_along_z_in_PBEsol_eV_per_nm": -0.28, "part of the line that is screening by the other layers, in the continuum model, eV": -0.17}], "atoms_with_a_hole": [{"atom": "Al135", "place": "0.6 Å into the amorphous Al₂O₃ from interface 1", "bonds_angstrom": {"O153": 1.778, "O128": 1.839, "O214": 1.912, "As98": 2.337}, "iao_charge": 0.97, "Al 2p shift, eV": {"HSE06": -0.98, "r²SCAN": -1.0, "PBEsol": -0.89}, "parts_of_PBEsol's_shift_eV": {"initial_state": 0.03, "final_state": -0.92}}, {"atom": "Al117", "place": "1.8 Å into the amorphous Al₂O₃ from interface 1", "bonds_angstrom": {"O201": 1.715, "O232": 1.831, "O145": 1.835, "O220": 1.88}, "iao_charge": 1.3, "Al 2p shift, eV": {"HSE06": -0.56, "r²SCAN": -0.6, "PBEsol": -0.55}, "parts_of_PBEsol's_shift_eV": {"initial_state": -0.08, "final_state": -0.47}}, {"atom": "Al184", "place": "3.9 Å into the amorphous Al₂O₃ from interface 1", "bonds_angstrom": {"O215": 1.741, "O187": 1.756, "O172": 1.8, "O221": 1.946, "O214": 2.187}, "iao_charge": 1.35, "Al 2p shift, eV": {"HSE06": 0.42, "r²SCAN": 0.4, "PBEsol": 0.35}, "parts_of_PBEsol's_shift_eV": {"initial_state": 0.48, "final_state": -0.13}}, {"atom": "Al189", "place": "4.5 Å into the amorphous Al₂O₃ from interface 1", "bonds_angstrom": {"O187": 1.772, "O139": 1.778, "O110": 1.779, "O143": 1.78}, "iao_charge": 1.34, "Al 2p shift, eV": {"HSE06": 0.2, "r²SCAN": 0.17, "PBEsol": 0.17}, "parts_of_PBEsol's_shift_eV": {"initial_state": 0.19, "final_state": -0.02}}, {"atom": "Al123", "place": "5.2 Å into the amorphous Al₂O₃ from interface 1", "bonds_angstrom": {"O212": 1.762, "O226": 1.768, "O219": 1.768, "O203": 1.849, "O204": 2.166}, "iao_charge": 1.33, "Al 2p shift, eV": {"HSE06": -0.03, "r²SCAN": -0.04, "PBEsol": -0.02}, "parts_of_PBEsol's_shift_eV": {"initial_state": -0.06, "final_state": 0.04}}, {"atom": "Al192", "place": "5.8 Å into the amorphous Al₂O₃ from interface 1", "bonds_angstrom": {"O209": 1.707, "O164": 1.742, "O168": 1.788, "O137": 1.883}, "iao_charge": 1.36, "Al 2p shift, eV": {"HSE06": -0.35, "r²SCAN": -0.36, "PBEsol": -0.31}, "parts_of_PBEsol's_shift_eV": {"initial_state": -0.41, "final_state": 0.1}}, {"atom": "Al240", "place": "3.0 Å into the amorphous Al₂O₃ from interface 2", "bonds_angstrom": {"O224": 1.859, "O237": 1.903, "O163": 1.911, "O131": 1.916, "O183": 1.953, "O231": 2.147}, "iao_charge": 1.28, "Al 2p shift, eV": {"HSE06": -0.19, "r²SCAN": -0.17, "PBEsol": -0.19}, "parts_of_PBEsol's_shift_eV": {"initial_state": -0.04, "final_state": -0.15}}, {"atom": "Al147", "place": "1.3 Å into the amorphous Al₂O₃ from interface 2", "bonds_angstrom": {"O112": 1.816, "O241": 1.846, "O193": 1.967, "O205": 2.008, "As5": 2.495}, "iao_charge": 1.13, "Al 2p shift, eV": {"HSE06": -0.64, "r²SCAN": -0.68, "PBEsol": -0.65}, "parts_of_PBEsol's_shift_eV": {"initial_state": 0.24, "final_state": -0.89}}, {"atom": "Al130", "place": "1.1 Å into the amorphous Al₂O₃ from interface 2", "bonds_angstrom": {"O159": 1.814, "O197": 1.848, "O177": 1.85, "As1": 2.428}, "iao_charge": 1.09, "Al 2p shift, eV": {"HSE06": -1.22, "r²SCAN": -1.23, "PBEsol": -1.1}, "parts_of_PBEsol's_shift_eV": {"initial_state": -0.31, "final_state": -0.79}}], "agreement_of_the_functionals_on_those_shifts": {"margin": 0.1, "all methods": {"on_each_atom's_sign": {"agree": 8, "disagree": 0, "too_close_to_tell": 1}, "on_each_pair's_order": {"agree": 35, "disagree": 0, "too_close_to_tell": 1}}, "r²SCAN against HSE06": {"on_each_atom's_sign": {"agree": 8, "disagree": 0, "too_close_to_tell": 1}, "on_each_pair's_order": {"agree": 35, "disagree": 0, "too_close_to_tell": 1}, "mean_difference": -0.0178, "mean_absolute_difference_as_percent_of_the_mean_size": 4.4, "mean_absolute_difference_in_changes_between_atoms_as_percent_of_their_mean_size": 3.3}, "PBEsol against HSE06": {"on_each_atom's_sign": {"agree": 8, "disagree": 0, "too_close_to_tell": 1}, "on_each_pair's_order": {"agree": 35, "disagree": 0, "too_close_to_tell": 1}, "mean_difference": 0.0178, "mean_absolute_difference_as_percent_of_the_mean_size": 8.3, "mean_absolute_difference_in_changes_between_atoms_as_percent_of_their_mean_size": 10.5}}, "PBEsol's initial-state shifts of all the Al atoms, with no hole": [{"layer": "amorphous Al₂O₃", "bonded_to": "three O and one As", "atoms": 9, "mean_eV": -0.07, "range_eV": [-0.85, 0.36]}, {"layer": "amorphous Al₂O₃", "bonded_to": "four O and one As", "atoms": 4, "mean_eV": 0.22, "range_eV": [-0.01, 0.55]}, {"layer": "amorphous Al₂O₃", "bonded_to": "four O", "atoms": 27, "mean_eV": -0.04, "range_eV": [-0.68, 0.74]}, {"layer": "amorphous Al₂O₃", "bonded_to": "five O", "atoms": 16, "mean_eV": -0.04, "range_eV": [-0.67, 0.67]}, {"layer": "amorphous Al₂O₃", "bonded_to": "six O", "atoms": 2, "mean_eV": -0.08, "range_eV": [-0.11, -0.04]}], "median minutes for one hole on 32 CPUs, with each functional starting from the last one's orbitals": {"PBEsol": 5.0, "r²SCAN": 7.3, "HSE06": 35.2}, "run_times": ["single points of the ground state in VASP, in PBEsol, then r²SCAN, then HSE06 (247 atoms): 4,898 s on 32 vCPUs (AMD EPYC).", "single points with a core hole in VASP, in PBEsol, then r²SCAN, then HSE06, 9 runs (247 atoms): 2,500 to 4,157 s each on 32 vCPUs (AMD EPYC, Intel Xeon)."]}